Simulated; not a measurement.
{"material": "bilayer GaGeS", "family": "van der Waals bilayers", "design": {"layer": "GaGeS"}, "joint": "bilayer GaGeS", "method": "Two layers in vacuum, at 0 K, with their atoms and lattice relaxed in r²SCAN+rVV10 (PAW, 500 eV, and 700 eV for the lattice). They are also pressed up to 1.2 Å closer and relaxed again, and the lower minimum is kept. Stiffnesses are those between the layers' centres of mass, with each plane of atoms free to move as a whole, and that for shear is the mean of two directions. The parted layers keep the joint's lattice. Where a crystal has two unlike gaps that alternate, only one is calculated. Band gaps are found on a k-mesh, where any spin–orbit shift is r²SCAN's, and any shift to HSE06 is interpolated from a mesh that may be coarser. Energies and forces have no spin–orbit coupling or dipole correction. No other stacking, magnetic order or charge-density wave is sought.", "check_against_measurements": {"summary": "Against the shear modes of few-layer graphene, hBN and 18 stacks of chalcogenides, measured by Raman scattering or pump and probe, the mean shear stiffness was 38% off in a change between two of them, and it met the check's bar only without Bi₂Te₃ (Zhao et al., 2014), which had been set aside beforehand. It was too low in every case, and by 26 to 62% in the tellurides, among them MnBi₂Te₄ (Bartram et al., 2022), the only magnet or ternary, and one crystal's softer direction was threefold off (Froehlicher et al., 2017). Against breathing modes the normal stiffness was too low in 17 of 20 crystals, and most of its error is from Bi₂Te₃ and MnBi₂Te₄, whose measurements others contradict. The gap was 0.15 Å wider on average than 26 bulk crystals' (Crystallography Open Database), or 0.08 Å without the four whose outermost atoms are pnictogens. The work of separation missed its bar, and at 0.19 J/m² off in a change did no better than predicting none.", "properties": {"shear stiffness": {"bar": "met", "least_change_taken_as_resolved": "40%"}, "normal stiffness": {"bar": "missed, with an error in a change of 76% on all 20 crystals, against a bar of 28%, and 104% for predicting no change", "least_change_taken_as_resolved": "80%"}, "gap between the layers": {"bar": "missed, with an error in a change of 0.33 Å, against a bar of 0.15, and 0.64 for predicting no change", "least_change_taken_as_resolved": "0.35 Å"}}, "failed": {"work of separation": "an error in a change of 0.19 J/m², against a bar of 0.10 and 0.19 for predicting no change"}}, "start": "The layers began as they lie in a library's structure of the crystal, which a learned potential had relaxed. The library doesn't list that structure as measured. Their gap began at 3.59 Å. Once relaxed, they were pressed 1.2 Å closer and relaxed again, which led to the same energy, within 0.002 J/m².", "spins": "The calculation has no spin polarisation.", "k_mesh": [17, 17], "values": {"normal_stiffness_GPa_per_nm": 45.2, "breathing_mode_per_cm": 23.2, "breathing_mode_share_of_rigid_motion": 1.0, "shear_stiffness_GPa_per_nm": 14.5, "shear_modes_per_cm": [13.1, 13.1], "gap_between_outermost_nuclei_angstrom": 3.133, "nearest_atoms": "S–S", "nearest_distance_angstrom": 3.81, "work_of_separation_J_per_m2": 0.256, "rigid_pull_angstrom_and_J_per_m2": [[-0.36, 0.0494], [-0.18, 0.0102], [0.0, 0.0], [0.18, 0.0069], [0.36, 0.023], [0.54, 0.0432], [0.72, 0.0645], [0.9, 0.0851], [1.08, 0.1042]], "one_layer_as_it_lies_in_the_joint": {"method": "HSE06 plus r²SCAN's spin–orbit shift", "band_gap_eV": 0.85}, "bilayer": {"method": "HSE06 plus r²SCAN's spin–orbit shift", "band_gap_eV": 0.79}}, "structure_before_relaxing": {"lattice_angstrom": [[3.8189, 0.0, 0.0], [-1.9094, 3.3072, 0.0], [0.0, 0.0, 34.56]], "symbols": ["Ga", "Ge", "S", "Ge", "Ga", "S", "Ga", "Ge", "S", "Ge", "Ga", "S"], "positions_angstrom": [[0.0, 0.0, 8.66], [0.0, 0.0, 11.115], [1.909, 1.102, 7.672], [0.0, 2.205, 12.041], [0.0, 2.205, 14.496], [1.909, 1.102, 15.484], [1.909, 1.102, 20.064], [1.909, 1.102, 22.519], [0.0, 2.205, 19.076], [0.0, 0.0, 23.445], [0.0, 0.0, 25.9], [0.0, 2.205, 26.888]], "layer": [0, 0, 0, 0, 0, 0, 1, 1, 1, 1, 1, 1]}, "structure": {"lattice_angstrom": [[3.7622, 0.0, 0.0], [-1.8811, 3.2582, 0.0], [0.0, 0.0, 34.56]], "symbols": ["Ga", "Ge", "S", "Ge", "Ga", "S", "Ga", "Ge", "S", "Ge", "Ga", "S"], "positions_angstrom": [[0.0, 0.0, 8.989], [0.0, 0.0, 11.407], [1.881, 1.086, 8.014], [0.0, 2.172, 12.324], [0.0, 2.172, 14.741], [1.881, 1.086, 15.714], [1.881, 1.086, 19.819], [1.881, 1.086, 22.236], [0.0, 2.172, 18.846], [0.0, 0.0, 23.153], [0.0, 0.0, 25.571], [0.0, 2.172, 26.546]], "layer": [0, 0, 0, 0, 0, 0, 1, 1, 1, 1, 1, 1]}, "run_times": ["r²SCAN+rVV10 relaxation of the lattice in the DFT code, 2 runs (12 atoms): 63 to 182 s each on 16 vCPUs (AMD EPYC, Intel Xeon).", "r²SCAN+rVV10 relaxation (12 atoms): 5 s on 16 vCPUs (AMD EPYC).", "r²SCAN+rVV10 relaxation, 2 runs (6 atoms): 57 s each on 4 vCPUs (AMD EPYC).", "r²SCAN+rVV10 single points, 7 runs (12 atoms): 38 to 626 s each on 16 vCPUs (AMD EPYC, Intel Xeon).", "r²SCAN+rVV10 band edges, 4 runs (6 to 12 atoms): 5 to 12 s each on 16 vCPUs (AMD EPYC, Intel Xeon).", "r²SCAN spin–orbit band edges, 2 runs (6 to 12 atoms): 16 to 54 s each on 16 vCPUs (AMD EPYC).", "HSE06 band edges, 2 runs (6 to 12 atoms): 12 to 48 s each on 16 vCPUs (AMD EPYC)."]}